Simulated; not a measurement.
{"formula": "ZrRhZn", "space_group": "Cmcm", "property": "surface energy and work function", "of": {"face": "(0 0 1)", "terminations": ["Zn, with ZrRh at 1.30 Å beneath it as cut", "ZrRh, with Zn at 1.31 Å beneath it as cut"]}, "method": {"name": "r²SCAN on a slab", "program": "dft", "known_error": "In our r²SCAN tests, work functions were 0.2 eV too low on average and up to 0.7 (37 faces of 16 crystals), and five elements' mean surface energies within 21% of measurement; compounds' are untested."}, "notes": ["The surface stress is rough: in our test on one face of a metal, it went from 0.8 to 1.9 N/m with the mesh and the thickness.", "The slab's two sides differ, so its energy and stress are their means, and any pair of numbers is in the order of the terminations.", "The slab is bare and stoichiometric. A learned potential (PET-OMat) chose its cut and starting positions, from which r²SCAN relaxed it, with its middle held. A reconstruction may have been missed, and no other thickness was tried."], "values": {"mean_surface_energy_J_per_m2": 1.78, "work_function_eV": [4.23, 3.74], "mean_tensile_surface_stress_averaged_over_directions_N_per_m": 1.5, "outer_atoms_move_out_from_slab_middle_A": [{"Zn": -0.11}, {"Zr": -0.1, "Rh": -0.24}]}, "structure": {"cell": {"a": 4.224, "b": 9.14, "c": 5.219}, "sites": [["Zr", "4c", 0, 0.2897, 0.25], ["Rh", "4c", 0, 0.5992, 0.25], ["Zn", "4a", 0, 0, 0]], "relaxed_in": "r²SCAN", "starting_structure": "a calculated one, made by putting other elements into a structure from the Materials Project or the Crystallography Open Database and relaxing it with the learned potential PET-OMat", "slab": {"atoms": 18, "thickness_A": 15.7, "surface_cell": {"a": 4.22, "b": 5.03, "gamma": 65.2}}}, "ground_state": {"method": "r²SCAN", "program": "dft", "energy_above_hull_meV_per_atom": 0, "magnetic_order": "none"}, "notes_on_the_results": {"notes": ["The cut breaks 15.5 Zr–Zn (2.95 to 3.14 Å), 10.4 Rh–Zn (2.64 Å), 10.4 Zr–Rh (2.80 Å), 10.4 Zr–Zr (3.43 Å) and 5.2 Zn–Zn (2.61 Å) bonds per nm², for the two new faces together.", "Another cut of this face gives 1.78 J/m²."]}, "run_times": {"this_property": ["The learned potential PET-OMat, first guess at the structure, which DFT may not use (6 atoms): 10 s on 4 vCPUs (AMD EPYC).", "The learned potential PET-OMat, screening and relaxations of candidate slabs, 3 runs (at most 112 atoms): from 24 s (1 face) to 4.5 min (13 faces) on 16 vCPUs, summing to 5.4 min.", "r²SCAN relaxation in a fixed cell (30 atoms, 35 k-points, cell with vacuum, 5 steps): 70 s on 4 vCPUs (AMD EPYC 9R45).", "r²SCAN relaxation in a fixed cell, 4 runs (cell with vacuum): from 28 s (18 atoms, 63 k-points, 4 steps) to 65 s (18 atoms, 81 k-points, 6 steps) on 16 vCPUs, summing to 3.0 min.", "r²SCAN single point, 3 runs: from 38 s (6 atoms, 2,079 k-points) to 2.4 min (30 atoms, 77 k-points, cell with vacuum) on 4 vCPUs (Intel Xeon), summing to 4.4 min.", "r²SCAN single point, 7 runs: from 8 s (6 atoms, 13×13×13 k-mesh) to 49 s (36 atoms, 78 k-points, cell with vacuum) on 16 vCPUs (AMD EPYC), summing to 3.5 min.", "Together these used 3.6 vCPU-hours.", "These runs were for 5 cuts of its faces together."]}}